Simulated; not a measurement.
{"formula": "VO", "space_group": "Fm-3m", "property": "relaxed structure and ground state", "method": {"name": "LDA", "program": "dft", "in_general": "The crystal is relaxed with density functional theory in a plane-wave PAW code, using LDA, the local density approximation, with spin. DFT starts from a learned potential's guess (PET-MAD or PET-OMat) where that lies near the starting structure, and from the starting structure too where the guess goes far. A few collinear magnetic orders are tried wherever a moment survives, and the relaxation keeps the starting symmetry unless such an order lowers it. All this is at 0 K, for perfectly ordered crystals, without zero-point energy, spin–orbit coupling, a Hubbard U or long-range dispersion forces.", "caveats": ["The ground state's runs didn't search the filling of the open d or f shell, so a state of lower energy, perhaps with a gap, may have been missed.", "Its PAW files were made for PBE, and in tests two programs' LDA formation energies typically differed by 0.01 eV per atom, and by 0.02 in oxides.", "Real VO has many of both its V and its O sites empty. This is the ideal structure, with none empty."]}, "structure": {"cell": {"a": 4.12}, "sites": [["V", "4a", 0, 0, 0], ["O", "4b", 0.5, 0.5, 0.5]], "relaxed_in": "LDA", "starting_structure": "a calculated one from the Materials Project", "before_relaxation": {"space_group": "Fm-3m", "cell": {"a": 4.419}, "sites": [["V", "4a", 0, 0, 0], ["O", "4b", 0.5, 0.5, 0.5]]}}, "values": {"volume_Å3_per_atom": 8.74, "density_g_per_cm3": 6.36, "formation_energy_eV_per_atom": -1.858, "band_gap_eV": 0.0, "magnetic_order": "antiferromagnetic", "net_spin_moment_μB_per_formula_unit": 0.0, "largest_atomic_spin_moment_μB": 1.23}, "notes_on_the_results": {"notes": ["Relaxed VO: space group Fm-3m, 2 atoms in the primitive cell, 8.74 Å³ per atom, 6.36 g/cm³", "Neighbours: V has 6 O at 2.06 Å [VO₆ octahedron]. O has 6 V at 2.06 Å. The shortest V–V distance is 2.91 Å.", "Formation energy: −1.858 eV per atom, from bcc V (space group Im-3m) and O₂ molecules.", "Magnetism: antiferromagnetic, with no net moment. Spins are opposed in 2/3 of the V–V pairs at 2.91 Å and in none at 4.12 Å. The spins form alternating (100) layers, 2.1 Å apart. The pairs that O bridges at over 140° are V–O–V at 4.12 Å (180°), all parallel. The moments within atomic spheres, whose radii are about 0.4 of each atom's shortest bond and so grow with it, are V ±1.23 μB.", "This is the lowest state found from five collinear starts. On the structure relaxed from parallel spins, rougher runs with fewer k-points give the states these energies in meV per V, by the share of V–V pairs that are opposed: this order (2/3 at 2.89 Å), −67; no moments, 0. With each relaxed and with the full k-points, this state lies 75 meV per V below the state without moments.", "Band gap (LDA): none, so it is a metal. The density of states at the Fermi level, averaged over about 0.1 eV, is 0.78 per eV per atom."]}, "run_times": {"this_calculation": ["The learned potential PET-OMat, first guess at the structure, which DFT may not use (2 atoms): 6 s on 4 vCPUs (AMD EPYC).", "LDA single point, 8 runs: from 1 s (2 atoms, 10×10×10 k-mesh, light settings) to 5 s (2 atoms, 10×10×10 k-mesh, spin-polarised, light settings) on 4 vCPUs, summing to 17 s.", "LDA relaxation, 6 runs: from 7 s (2 atoms, 17×17×17 k-mesh, spin-polarised, 5 steps) to 17 s (4 atoms, 1,134 k-points, spin-polarised, 7 steps) on 4 vCPUs, summing to 68 s.", "LDA relaxation (4 atoms, 5,632 k-points, spin-polarised, 4 steps): 9 s on 16 vCPUs (Intel Xeon).", "LDA single point with band energies (4 atoms, 5,632 k-points, bands at 481 k-points, spin-polarised): 13 s on 4 vCPUs (Intel Xeon).", "Together these used 9.3 vCPU-minutes."]}}